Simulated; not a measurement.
{"material": "amorphous Si₈₁La₁₉ oxide", "family": "silicate glasses and oxynitrides", "design": {"base": "Si", "second": "La", "second_percent": 19, "third": null, "third_percent": 0, "fourth": null, "fourth_percent": 0, "nitrogen": 0}, "nominal_atomic_percent": {"La": 6.54, "O": 65.58, "Si": 27.88}, "method": "One cell of this glass, which learned potentials quenched from the melt and DFT then relaxed. One cell's values scatter about the glass's. Springs kept the hot anions from pairing. So fast a quench leaves more disorder than a real glass has, and the composition may really crystallise or unmix. VASP then calculated the cells in r²SCAN+rVV10 at one k-point, without spin. A cell counts as relaxed if no force is over 0.15 eV/Å. A learned potential proposes how the ions follow a strain or a field, and directions in which it slides are pinned. That can leave one cell's modulus a fifth too high. The moduli are Voigt's averages, an upper bound. Neighbours are counted within 1.32 times the cation's usual distance to its three nearest anions, and their means are over the cations. The mean bond length averages each kind of bond's median. The formation energy is from the elements' crystals and molecules, whose runs had their own cutoff and k-meshes, with no correction. The electrons' responses are plain r²SCAN's. The spectrum is of independent electrons on a finer mesh, with the empty bands raised by HSE06's shift. Tauc's line is fitted where α is 30,000 to 200,000 per cm, and no gap is given where it ends well below the cells' lowest transitions. The index is at 633 nm, from ε∞ in a finite field, with that spectrum's dispersion.", "check_against_measurements": {"summary": "Against measurements on dense films and bulk glasses of oxides and oxynitrides, this method's mean error, and its root-mean-square error in a change, were: density 1% low and 5% (45 cases); Young's modulus 18% low and 21% (29 cases); index 1% high and 3% (34 cases); dielectric constant κ 3% low and 37% (76 cases); Tauc gap 13% low and 23% (31 cases, and 1 with no value). Over amorphous materials of all sorts, they were 1% high and 2% for 50 bond lengths, and 1% high and 13% for 53 coordination numbers. No formation energy or thermal conductivity was compared.", "properties": {"density": {"bar": "met", "least_change_taken_as_resolved": "12%"}, "Young's modulus": {"bar": "missed, with an error in a change of 21% (23% among films), against a bar of 11% and 64% for predicting no change", "least_change_taken_as_resolved": "26%"}, "refractive index": {"bar": "missed, with an error in a change of 4.1% among films, against a bar of 3.5% and 19% for predicting no change", "least_change_taken_as_resolved": "7%"}, "dielectric constant κ": {"bar": "missed, with an error in a change of 37% (45% among films), against a bar of 15% and 90% for predicting no change", "least_change_taken_as_resolved": "57%"}, "Tauc gap": {"bar": "missed, with an error in a change of 23%, against a bar of 9% and 39% for predicting no change", "least_change_taken_as_resolved": "26%"}, "mean bond length": {"bar": "missed, with an error in a change of 2.7% among films, against a bar of 2% and 22% for predicting no change", "least_change_taken_as_resolved": "4%"}, "mean coordination number": {"bar": "missed, with an error in a change of 13% (15% among films), against a bar of 10% and 69% for predicting no change", "least_change_taken_as_resolved": "17%"}}}, "atoms_in_the_cell": {"La": 6, "O": 63, "Si": 27}, "density_g_per_cm3": 3.245, "youngs_modulus_gpa": 67.088, "mean_coordination": 4.485, "mean_bond_length_angstrom": 1.857, "formation_energy_ev_per_atom": -3.128, "static_dielectric_constant": 6.831, "refractive_index": 1.614, "tauc_gap_ev": 6.583, "bulk_modulus_gpa": 37.82, "shear_modulus_gpa": 27.852, "electronic_dielectric_constant": 2.574, "hse06_gap_between_levels_at_gamma_ev": 6.0, "failures": [], "structure_from_the_learned_potential": {"cubic_cell_side_angstrom": 11.033, "positions_angstrom": {"La": [[8.3, 8.094, 3.666], [9.462, 4.667, 6.752], [2.709, 6.4, 6.574], [5.495, 10.072, 9.466], [3.924, 5.633, 3.117], [6.222, 10.956, 2.088]], "O": [[8.052, 8.681, 10.01], [2.188, 6.959, 4.282], [2.361, 8.594, 0.11], [8.019, 2.823, 9.939], [10.215, 9.668, 0.159], [4.556, 3.141, 9.873], [6.825, 4.999, 10.82], [9.963, 9.66, 3.25], [6.461, 3.267, 5.072], [4.735, 6.869, 7.508], [8.119, 9.611, 5.366], [6.889, 0.493, 10.746], [7.656, 10.124, 7.937], [9.304, 5.669, 4.548], [2.707, 3.816, 3.325], [2.924, 2.111, 0.686], [5.446, 0.948, 4.035], [1.207, 8.598, 7.215], [9.228, 3.677, 2.796], [7.844, 9.287, 1.529], [5.703, 9.916, 6.288], [2.157, 10.801, 1.69], [3.786, 8.715, 5.108], [7.264, 1.029, 6.094], [2.479, 4.584, 10.895], [0.356, 2.289, 7.12], [6.868, 3.2, 1.746], [2.359, 6.667, 9.244], [1.919, 0.096, 6.974], [0.605, 10.403, 9.103], [8.761, 1.57, 1.148], [6.203, 5.766, 2.356], [4.615, 4.207, 1.147], [2.669, 2.444, 8.349], [1.996, 4.305, 6.552], [4.486, 5.087, 5.301], [10.97, 6.356, 6.933], [8.653, 5.054, 8.748], [7.858, 1.596, 3.572], [0.859, 4.354, 8.862], [0.379, 6.174, 10.782], [4.807, 0.899, 8.449], [6.732, 5.239, 6.658], [0.236, 3.903, 4.288], [9.334, 4.705, 0.248], [1.441, 9.604, 4.253], [5.986, 9.163, 3.586], [10.771, 5.663, 2.272], [4.478, 10.179, 0.717], [3.02, 9.312, 8.741], [6.182, 7.475, 5.403], [0.975, 2.028, 2.496], [4.705, 7.932, 10.082], [9.408, 0.652, 9.786], [7.357, 7.51, 7.755], [0.567, 1.004, 0.1], [9.783, 8.491, 8.01], [3.233, 8.58, 2.534], [4.953, 3.324, 7.275], [9.319, 7.305, 0.901], [10.435, 8.445, 5.399], [1.755, 1.841, 4.966], [10.8, 0.126, 5.47]], "Si": [[10.734, 10.939, 10.33], [8.24, 2.556, 2.321], [8.867, 8.8, 0.41], [6.656, 1.694, 4.722], [5.574, 4.192, 6.066], [2.572, 8.501, 4.021], [3.619, 3.447, 0.105], [1.481, 2.928, 3.778], [1.694, 9.934, 8.027], [10.87, 9.797, 4.525], [5.402, 8.9, 5.049], [10.148, 4.789, 3.501], [1.516, 3.349, 7.705], [0.931, 1.068, 6.111], [1.501, 5.419, 9.931], [1.662, 1.246, 1.264], [8.216, 1.379, 10.628], [7.256, 10.466, 6.361], [8.194, 4.426, 10.134], [4.304, 2.389, 8.438], [6.226, 4.627, 1.25], [10.2, 5.952, 0.781], [3.083, 9.556, 1.224], [3.165, 8.019, 9.835], [10.786, 7.932, 6.878], [8.254, 8.665, 8.409], [6.185, 6.78, 6.904]]}}, "structure_relaxed_by_dft": {"cubic_cell_side_angstrom": 10.998, "positions_angstrom": {"La": [[8.235, 8.034, 3.633], [9.491, 4.612, 6.747], [2.696, 6.37, 6.551], [5.487, 10.003, 9.441], [3.932, 5.644, 3.096], [6.162, 10.927, 2.071]], "O": [[8.034, 8.658, 9.987], [2.161, 6.929, 4.256], [2.305, 8.56, 0.105], [7.974, 2.841, 9.877], [10.179, 9.673, 0.159], [4.573, 3.129, 9.844], [6.806, 5.032, 10.768], [9.916, 9.603, 3.212], [6.442, 3.266, 5.033], [4.709, 6.856, 7.513], [8.092, 9.581, 5.339], [6.871, 0.5, 10.708], [7.652, 10.103, 7.915], [9.271, 5.646, 4.573], [2.721, 3.813, 3.302], [2.944, 2.106, 0.7], [5.398, 0.952, 4.014], [1.223, 8.568, 7.177], [9.211, 3.655, 2.828], [7.792, 9.266, 1.527], [5.683, 9.884, 6.284], [2.109, 10.777, 1.685], [3.762, 8.67, 5.099], [7.237, 1.036, 6.066], [2.476, 4.562, 10.853], [0.355, 2.257, 7.098], [6.875, 3.217, 1.719], [2.332, 6.635, 9.201], [1.946, 0.088, 6.929], [0.616, 10.374, 9.06], [8.769, 1.593, 1.11], [6.223, 5.783, 2.356], [4.623, 4.219, 1.143], [2.658, 2.408, 8.374], [2.017, 4.255, 6.557], [4.472, 5.082, 5.285], [10.966, 6.323, 6.922], [8.664, 5.087, 8.723], [7.815, 1.573, 3.532], [0.829, 4.314, 8.843], [0.377, 6.154, 10.762], [4.795, 0.861, 8.43], [6.7, 5.205, 6.673], [0.253, 3.9, 4.308], [9.296, 4.688, 0.269], [1.421, 9.579, 4.241], [5.949, 9.13, 3.577], [10.733, 5.655, 2.291], [4.421, 10.159, 0.691], [3.029, 9.268, 8.721], [6.16, 7.439, 5.4], [0.956, 2.061, 2.472], [4.672, 7.865, 10.117], [9.382, 0.676, 9.71], [7.327, 7.498, 7.747], [0.577, 1.043, 0.061], [9.772, 8.451, 7.996], [3.213, 8.561, 2.522], [4.929, 3.275, 7.236], [9.293, 7.297, 0.92], [10.391, 8.403, 5.379], [1.764, 1.823, 4.932], [10.751, 0.12, 5.45]], "Si": [[10.705, 10.931, 10.274], [8.233, 2.548, 2.3], [8.84, 8.793, 0.423], [6.621, 1.69, 4.69], [5.553, 4.169, 6.047], [2.546, 8.473, 4.009], [3.63, 3.444, 0.107], [1.492, 2.931, 3.765], [1.713, 9.902, 7.992], [10.808, 9.757, 4.498], [5.378, 8.864, 5.046], [10.123, 4.776, 3.522], [1.516, 3.304, 7.704], [0.937, 1.048, 6.073], [1.481, 5.389, 9.896], [1.648, 1.268, 1.249], [8.194, 1.396, 10.567], [7.238, 10.438, 6.342], [8.172, 4.44, 10.091], [4.3, 2.356, 8.422], [6.232, 4.647, 1.238], [10.164, 5.939, 0.797], [3.03, 9.532, 1.21], [3.14, 7.973, 9.814], [10.767, 7.898, 6.855], [8.244, 8.642, 8.388], [6.161, 6.749, 6.907]]}}, "run_times": ["melt and quench on the learned potential PET-MAD-S 1.6 (with VASP's single points, to correct its pressure), 6 runs (96 to 104 atoms): 3,174 to 5,737 s each on 4 vCPUs (AMD EPYC, Intel Xeon).", "r²SCAN+rVV10 relaxation in VASP, 6 runs (96 to 104 atoms): 253 to 920 s each on 16 vCPUs (AMD EPYC).", "r²SCAN response to a field in VASP, 4 runs (96 to 104 atoms): 1,295 to 2,227 s each on 16 vCPUs (AMD EPYC).", "r²SCAN response to a field in VASP (again, by damped steps, as the Born charges had missed their sum rule), 2 runs (99 atoms): 2,414 to 3,061 s each on 16 vCPUs (AMD EPYC).", "r²SCAN+rVV10 force constants in VASP, 4 runs (96 to 104 atoms): 592 to 886 s each on 16 vCPUs (AMD EPYC).", "r²SCAN+rVV10 elastic constants in VASP, 6 runs (96 to 104 atoms): 725 to 1,534 s each on 16 vCPUs (AMD EPYC, Intel Xeon).", "HSE06 levels in VASP, 4 runs (96 to 104 atoms): 158 to 246 s each on 16 vCPUs (AMD EPYC, Intel Xeon).", "r²SCAN optical spectrum in VASP, 4 runs (96 to 104 atoms): 501 to 967 s each on 16 vCPUs (AMD EPYC)."]}